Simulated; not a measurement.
{"formula": "Cd2(SO4)(OH)2", "space_group": "C2/c", "property": "point defect", "of": {"defect": "interstitial Cd"}, "method": {"name": "HSE06 supercell at one k-point, with the atoms held where r²SCAN left them after a search in PBEsol, and corrected for its size", "program": "VASP 6.6.1, with our DFT code for the band gap and the permittivities, and pydefect 0.10.1 for the correction"}, "notes": ["Charges from +2 to 0 were calculated, in a supercell of 88 atoms whose images lie 10.1 Å apart. There, at one mean-value k-point, away from Γ, VASP relaxed seven defect structures with PBEsol, and then, with r²SCAN, the best at each charge that the defect held. A relaxation stops, often at its first step in the second functional, once it is predicted to gain under 4 meV more in the first or 8 meV in the second, and that gain is counted. One that runs out of steps may have up to 50 meV left. The size correction (after Kumagai and Oba) uses a static permittivity of 7.0 to 8.1 by axis.", "Only its likeliest places were calculated, so a lower one may have been missed. Only the nearest neighbours are listed, so longer bonds may be left out.", "The remaining notes are on the crystal's structure and ground state.", "The gap in r²SCAN is typically 20 to 30% too narrow, by our tests."], "caution": "Some of these results are doubtful; see the notes after them.", "values": {"host_band_gap_eV": 4.57, "stable_charges": [2, 0], "further_charges_may_be_stable": true, "transition_levels": [{"charges": "+2/0", "above_valence_band_eV": 3.6, "below_conduction_band_eV": 0.97}]}, "structure": {"cell": {"a": 11.602, "b": 7.753, "c": 6.485, "beta": 116.74}, "sites": [["Cd", "8f", 0.2487, 0.0974, 0.1866], ["H", "8f", 0.0904, 0.1398, 0.6931], ["S", "4e", 0, 0.3132, 0.25], ["O", "8f", 0.0417, 0.2056, 0.108], ["O", "8f", 0.1093, 0.4248, 0.4058], ["O", "8f", 0.1816, 0.1335, 0.7995]], "relaxed_in": "r²SCAN", "starting_structure": "a calculated one from the Materials Project"}, "ground_state": {"method": "r²SCAN", "program": "our DFT code", "energy_above_hull_meV_per_atom": 0, "magnetic_order": "none"}, "notes_on_the_results": {"notes": ["VASP then ran HSE06 on three of the defect's structures and on the perfect cell, with the atoms held. Those are the states that were stable in r²SCAN or might become so, and the hybrid hasn't tested any other charge. The valence-band top is the perfect cell's highest level, moved by r²SCAN's step from its k-point to the true top, and the gap of 4.6 eV is HSE06's by our DFT code.", "As the Fermi level rises through the gap, the defect's charge goes from +2 to 0. (+2/0) lies 3.60 eV above the valence-band top and 0.97 eV below the conduction-band bottom. It takes more than one electron at once (negative U), and there the charge +1 lies 0.23 eV higher. No negative state was found to be stable in the gap.", "Counting from the valence-band top, the study from r²SCAN's energies, in the same gap, has (+2/0) at 3.50 eV.", "At a charge of +2, it has 2 H at 2.29 Å, 6 O at 2.29 to 2.36 Å, 3 S at 2.96 to 3.27 Å and 2 Cd at 3.15 Å. At a charge of 0, it has 2 H at 2.35 to 2.46 Å, 4 O at 2.57 to 2.83 Å, 3 Cd at 2.91 to 3.21 Å and 2 S at 3.10 to 3.26 Å, and 4 O atoms have moved 0.6 to 0.8 Å away from it.", "No run was made at a negative charge, since the search stops where PBEsol shows no level of the defect's own for more electrons, so such a state isn't ruled out.", "HSE06 often makes so wide a gap too narrow, by a few tenths of an eV or, in the widest, by over 2 eV, so levels may lie further from one edge or both than is given, and one just inside the true gap may be missed."], "on_the_method": {"known_error": "This sort of defect wasn't checked systematically, but donors' levels deeper than 0.1 eV were 0.3 eV from measured ones on average, and anion vacancies' 0.5 eV."}}, "run_times": {"this_property": ["Our DFT code, r²SCAN single point (22 atoms, 36 k-points): 15 s on 4 vCPUs (Intel Xeon).", "Our DFT code, HSE06 single point with band energies (22 atoms, 3×3×3 k-mesh, bands at 1 k-point): 52 s on 16 vCPUs (AMD EPYC).", "Our DFT code, r²SCAN single point with band energies (22 atoms, 75 k-points, bands at 4 k-points): 21 s on 4 vCPUs (Intel Xeon).", "Our DFT code, r²SCAN DFPT Γ-point phonons, permittivity and Born charges with their ground state (22 atoms, 36 k-points, further k-points of its own for the field's response): 46 s on 16 vCPUs (AMD EPYC).", "pydefect, finite-size charge corrections, 9 runs: 2 to 3 s each on 4 vCPUs, summing to 19 s.", "Its runs, timed or not, include those on the perfect crystal, and the semilocal search for the defect's structures."]}}